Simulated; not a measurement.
{"formula": "ZnIn2Po4", "space_group": "I-4", "property": "effective masses", "method": {"name": "r²SCAN+rVV10 without spin–orbit coupling or phonons, as the bare bands' conductivity masses, averaged over each edge's carriers at 300 K", "program": "The DFT code and BoltzTraP2 26.3.1", "known_error": "In our tests on two lead chalcogenides, of whose gaps spin–orbit coupling takes much, masses without it were about four times the measured ones or more."}, "notes": ["A carrier's mass is the harmonic mean over directions.", "The distance to the next band is the least at one k-point, among the states within 0.1 eV of the edge.", "Spin–orbit coupling splits a degenerate valence top, and can make the holes' density-of-states mass lighter.", "The remaining notes are on the crystal's structure and ground state.", "Nearly all the compounds of Po from which the hull is built are copies of like elements' compounds, so a missing competing phase is likelier than usual.", "Without spin–orbit coupling, the gap in r²SCAN+rVV10 of a compound of Pb, Bi or Po can be far wider than the real one, as it is in PbTe and Bi₂Te₃.", "With spin–orbit coupling a gap in r²SCAN+rVV10 is usually too narrow, so it needn't be nearer the real one than the gap without."], "caution": "Some of these results are doubtful; see the notes after them.", "values": {"electron_mass_mₑ": 0.045, "electron_masses_by_direction_mₑ": {"in the ab plane": 0.039, "along c": 0.067}, "electron_density_of_states_mass_mₑ": 0.041, "effective_density_of_conduction_states_at_300_K_per_cm3": 2.1e+17, "conduction_bottom_at": "Γ", "distance_to_the_next_conduction_band_eV": 0.85, "hole_mass_mₑ": 0.38, "hole_masses_by_direction_mₑ": {"in the ab plane": 0.35, "along c": 0.46}, "hole_density_of_states_mass_mₑ": 0.93, "effective_density_of_valence_states_at_300_K_per_cm3": 2.2e+19, "valence_top_at": "Γ", "distance_to_the_next_valence_band_eV": 0.0}, "structure": {"cell": {"a": 6.301, "c": 12.702}, "sites": [["Zn", "2a", 0, 0, 0], ["In", "2b", 0, 0, 0.5], ["In", "2c", 0, 0.5, 0.25], ["Po", "8g", 0.2072, 0.2706, 0.8654]], "relaxed_in": "r²SCAN+rVV10", "starting_structure": "a guess, made by putting other elements into another crystal's structure, with its cell estimated from like compounds, by learned potentials and a fit to DFT's volumes"}, "ground_state": {"method": "r²SCAN+rVV10", "program": "dft", "energy_above_hull_meV_per_atom": 0, "magnetic_order": "none"}, "notes_on_the_results": {"notes": ["Spin–orbit coupling, which is left out, takes much of HSE06's gap, so the real masses may be far from these, and even several times lighter.", "Two bands meet at the valence top, to within 5 meV.", "With spin–orbit coupling HSE06 leaves little or no gap, so the real crystal may be a semimetal without these band edges."]}, "run_times": {"this_property": ["r²SCAN+rVV10 single point with band energies (7 atoms, 5×5×5 k-mesh, bands at 34 k-points): 1.9 min on 4 vCPUs (Intel Xeon).", "r²SCAN+rVV10 single point with band energies, 5 runs (7 atoms, 5×5×5 k-mesh): from 46 s (bands at 160 k-points) to 79 s (bands at 320 k-points) on 16 vCPUs (Intel Xeon), summing to 5.6 min.", "BoltzTraP2, band interpolation and Boltzmann transport (7 atoms, 4 bands, 683 irreducible k-points): 18 s on 4 vCPUs (AMD EPYC).", "Together these used 99 vCPU-minutes."]}}